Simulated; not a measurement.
{"formula": "MgAgAuIn", "space_group": "F-43m", "property": "plasma frequency and Fermi velocity", "method": {"name": "r²SCAN", "program": "The DFT code and BoltzTraP2 26.3.1", "known_error": "In our tests on 28 metals, its plasma frequencies missed the measured ones by 13% in the median and were mostly too high, most of all in the magnets Fe and FeSn, at 1.7 and 2.6 times the measured."}, "notes": ["BoltzTraP2 interpolated the bands from 104 irreducible k-points. The sums over the Fermi surface are at 300 K, without spin–orbit coupling. The plasma frequency is Drude's, unscreened. All electrons are taken to have one mean free path λ, which isn't calculated. Correlations that make electrons heavier are left out."], "values": {"plasma_frequency_eV": 7.9, "rms_fermi_velocity_1e5_m_per_s": 14.1, "resistivity_times_mean_free_path_1e-16_ohm_m2": 11.6}, "structure": {"cell": {"a": 6.674}, "sites": [["Mg", "4a", 0, 0, 0], ["Ag", "4c", 0.25, 0.25, 0.25], ["Au", "4d", 0.75, 0.75, 0.75], ["In", "4b", 0.5, 0.5, 0.5]], "relaxed_in": "r²SCAN", "starting_structure": "a calculated one from the Alexandria database"}, "ground_state": {"method": "r²SCAN", "program": "dft", "energy_above_hull_meV_per_atom": 48, "magnetic_order": "none"}, "notes_on_the_results": {"notes": ["On their own k-mesh, these sums have 0.22 states per eV and atom at the Fermi level."]}, "run_times": {"this_property": ["r²SCAN single point with band energies, 3 runs (4 atoms, 9×9×9 k-mesh): from 8 s (bands at 45 k-points) to 22 s (bands at 320 k-points) on 4 vCPUs, summing to 40 s.", "BoltzTraP2, band interpolation and Boltzmann transport, 2 runs (4 atoms, 4 bands): 8 s (104 irreducible k-points) and 9 s (45 irreducible k-points) on 4 vCPUs (AMD EPYC).", "Together these used 3.8 vCPU-minutes."]}}